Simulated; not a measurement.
{"formula": "Ge", "crystal": "Ge", "space_group": "Fd-3m", "property": "how much a point defect lowers the lattice thermal conductivity", "of": {"defect": "Cu on Ge's site", "site": "8a (0.125, 0.125, 0.125)", "charge": -3, "unpaired_electrons": 0, "guest's_distance_from_that_site_in_r²SCAN_Å": 0.0, "masses_amu": {"Cu": 63.5, "Ge": 72.6}, "1e20_per_cm3_as_percent_of_the_atoms": 0.23}, "series": ["Defects on Ge's site in Ge, at a charge of −3, as scatterers of heat", "Cu on Ge's site in Ge, at each charge, as a scatterer of heat", "Cu on Ge's site in different crystals, at a charge of −3, as a scatterer of heat"], "method": {"programs": "VASP 6.6.1 for the forces, phono3py 4.13 for three-phonon scattering and the Boltzmann equation, FourPhonon 1.3 for four-phonon scattering, and our own scripts for the sum over the three lowest branches, isotope scattering (by Tamura's formula), relaxations, force constants and T-matrix", "steps": ["The defect's spin and starting structure were taken from a separate search of ours in VASP, among several structures. By that search's energies in r²SCAN, set against HSE06's band edges, this is its stable charge for Fermi levels from 0.75 to 0.76 eV above the valence-band top, in a gap of 0.76 eV.", "It was relaxed in r²SCAN in supercells of 64 and 216 sites, and from r²SCAN's structure in HSE06 and in PBEsol in 64, each at that method's own lattice constants, in a uniform background charge. Since one k-point can distort a defect in the small supercell, r²SCAN relaxed it there with 4 symmetric ones, and the force that one alone then leaves was taken out of the other two methods' relaxations. Its distances and stretching constants are given for the large supercell in r²SCAN, and for the small one in the other two.", "In each of those, force constants were calculated for the guest and its first neighbours, and for any far-moved or spin-bearing atoms and their neighbours, by moves of ±0.02 Å, with symmetry used for equivalent atoms. In r²SCAN's small supercell that was done for the nearest 17 atoms, out to about the second neighbours, and every method takes the outer ones' part from there. HSE06 and PBEsol take the change from the small supercell to the large one from r²SCAN. Further out, to about 11 Å, the change in the force constants comes from the defect's strain and the pure crystal's third-order constants.", "Each phonon's rate of scattering is the T-matrix's, which holds to all orders for one defect in an endless crystal (after Mingo and others, 2010). It's averaged over the defect's orientations, multiplied by the concentration, and added to the phonon's other rates. A rate that is given for a frequency is a weighted mean over the phonons within about 12% of it, each scaled to it as the fourth power (or within about 20% and as the square, for the pure crystal's). So near a sharp resonance it can be far from the rate at that very frequency. Mass and bonds interfere, so their separate parts don't add up to the whole. A resonance here is a frequency at which one scattering channel's phase shift rises through an odd multiple of π/2, where that channel scatters as strongly as it can. It may be sharp or very broad, and is counted only if the shift goes on by at least 0.1π before it falls back. The shifts are found with the crystal's spectrum smoothed over about 0.2% of its highest frequency, so a resonance that needs a sharper feature of that spectrum, such as a flat band's edge, isn't counted. In 200 tests on coarser grids of frequencies and wavevectors, 96% gave the same result within 3%. In the others the lowest resonance moved by up to 60%, or was found on only one grid.", "The pure crystal was relaxed in each method, at 0 K and with no thermal expansion. HSE06's was relaxed in r²SCAN with the hybrid's change in the forces and stress added, as found in a supercell of 64 atoms.", "Its harmonic force constants come from moving each atom by ±0.02 Å, in r²SCAN in a supercell of 216 atoms. HSE06's and PBEsol's are those, plus the method's own difference from r²SCAN in 64 atoms. Each supercell has one k-point, away from Γ, and a cutoff of 420 eV. The host's Ge has its d shell in the PAW core.", "Its third- and fourth-order constants were fitted to the forces in small, randomly shaken supercells, in r²SCAN and in PBEsol. HSE06 has no fit of its own. It takes r²SCAN's, with the third order multiplied by 1.01, the ratio of the two methods' cubic forces in one shaken supercell.", "The conductivity is the lattice's alone, with three-phonon, four-phonon and natural isotope scattering, and is a mean over directions unless one is named. Relaxation times were summed over a mesh of 29,791 wavevectors, except in the three lowest branches, which our own script summed over 6,000 distinct ones that crowd towards Γ. There the three- and four-phonon rates are interpolated, with the three-phonon ones near Γ calculated on meshes two and four times as fine. For longer waves than were calculated, both are taken to fall as the square of the frequency. What the full solution of the Boltzmann equation adds to the relaxation times' result was taken from a mesh of 9,261 wavevectors, and the tunnelling between branches was added."], "known_error": "This method missed our pass mark against measurements at 300 K. For 11 impurities that give few free carriers, r²SCAN's added thermal resistivity is typically off by a factor of 1.6, either way, where the mark was 1.5. The worst three are off by 2.5 to 3, and the conductivity itself typically by 22%. Of 21 pairs of their samples that differ clearly, 15 are in the right order. A twelfth impurity gave no result. It's much worse for dopants that give free carriers. For five in Si, 3C-SiC and GaN, the measured added resistivity is typically four times r²SCAN's, and can be far more, probably because the carriers' own scattering is left out. So these values aren't those of a crystal with that many free carriers. The change in the force constants is cut off beyond the nearest atoms, in every method alike. Against r²SCAN's own forces for a frozen sound wave, on ten dopants, that put the bonds' part of the scattering off by about 10% in the middle of the acoustic band, and by a typical factor of 1.5 (2.7 at worst) at the lowest frequencies tested, either way. Against published calculations of 12 defects, r²SCAN's added resistivity is within 40% for nine. For three shallow dopants it's about two to four times smaller than theirs, which we haven't explained."}, "results": {"r²SCAN": {"mean_conductivity_at_300_K_without_free_carriers_W_per_m_K": {"pure": 57.9, "1e17 per cm³": 57.9, "1e18 per cm³": 57.4, "1e19 per cm³": 53.6, "1e20 per cm³": 37.9, "1e21 per cm³": 16.4}, "defects_per_cm3_that_lower_it_by": {"a tenth": 1.4e+19, "half": 2.5e+20}, "with_1e20_defects_per_cm3": {"fall_at_300_K_percent": 35, "added_thermal_resistivity_at_300_K_m_K_per_kW": 9.1, "conductivity_at_300_K_with_part_of_the_scattering_W_per_m_K": {"the change of mass alone": 57.6, "the change of the bonds alone": 37.3}, "other_conductivities_W_per_m_K": {"at 200 K": {"pure": 90.7, "with_defects": 53.0}, "at 400 K": {"pure": 42.4, "with_defects": 29.8}, "at 600 K": {"pure": 27.0, "with_defects": 20.8}, "with boundaries that limit free paths to 20 nm, at 300 K": {"pure": 8.64, "with_defects": 6.99}, "with boundaries that limit free paths to 100 nm, at 300 K": {"pure": 19.9, "with_defects": 13.7}, "with boundaries that limit free paths to 1000 nm, at 300 K": {"pure": 37.5, "with_defects": 23.4}}, "below_which_half_of_the_heat_is_carried_by_relaxation_times_at_300_K": {"frequency_THz": {"pure": 1.7}, "free_path_nm": {"pure": 270}}, "mean_scattering_rates_of_phonons_at_300_K_per_ns": {"0.5 THz": {"by_the_defects": 0.059, "by_their_mass_alone": 0.00017, "by_their_bonds_alone": 0.059, "in_the_pure_crystal": 0.72}, "1 THz": {"by_the_defects": 1.1, "by_their_mass_alone": 0.003, "by_their_bonds_alone": 1.1, "in_the_pure_crystal": 3.2}, "1.5 THz": {"by_the_defects": 8.4, "by_their_mass_alone": 0.021, "by_their_bonds_alone": 8.7, "in_the_pure_crystal": 8.7}, "2 THz": {"by_the_defects": 65, "by_their_mass_alone": 0.16, "by_their_bonds_alone": 73, "in_the_pure_crystal": 21}, "3 THz": {"by_the_defects": 48, "by_their_mass_alone": 0.58, "by_their_bonds_alone": 50, "in_the_pure_crystal": 58}, "4 THz": {"by_the_defects": 9.2, "by_their_mass_alone": 0.29, "by_their_bonds_alone": 9.9, "in_the_pure_crystal": 55}}}, "lowest_resonance": "none up to 5 THz, below which over 90% of the pure crystal's heat is carried", "the_guest's_neighbours": [{"to": "4 Ge", "distance_Å": 2.28, "stretching_constant_eV_per_Å2": 6.7}], "Ge's_neighbours_in_the_pure_crystal": [{"to": "4 Ge", "distance_Å": 2.46, "stretching_constant_eV_per_Å2": 6.8}], "principal_stiffnesses_against_moving_that_atom_alone_eV_per_Å2": {"Cu": [9.7, 9.7, 9.7], "Ge in the pure crystal": [11.7, 11.7, 11.7]}}, "HSE06": {"mean_conductivity_at_300_K_without_free_carriers_W_per_m_K": {"pure": 63.6, "1e17 per cm³": 63.5, "1e18 per cm³": 62.8, "1e19 per cm³": 57.4, "1e20 per cm³": 38.7, "1e21 per cm³": 15.9}, "defects_per_cm3_that_lower_it_by": {"a tenth": 1e+19, "half": 1.9e+20}, "with_1e20_defects_per_cm3": {"fall_at_300_K_percent": 39, "added_thermal_resistivity_at_300_K_m_K_per_kW": 10, "conductivity_at_300_K_with_part_of_the_scattering_W_per_m_K": {"the change of mass alone": 63.2, "the change of the bonds alone": 38.1}, "other_conductivities_W_per_m_K": {"at 200 K": {"pure": 99.6, "with_defects": 53.5}, "at 400 K": {"pure": 46.5, "with_defects": 30.6}, "at 600 K": {"pure": 29.7, "with_defects": 21.6}, "with boundaries that limit free paths to 20 nm, at 300 K": {"pure": 8.86, "with_defects": 6.91}, "with boundaries that limit free paths to 100 nm, at 300 K": {"pure": 20.7, "with_defects": 13.4}, "with boundaries that limit free paths to 1000 nm, at 300 K": {"pure": 39.8, "with_defects": 22.9}}, "below_which_half_of_the_heat_is_carried_by_relaxation_times_at_300_K": {"frequency_THz": {"pure": 1.7}, "free_path_nm": {"pure": 320}}, "mean_scattering_rates_of_phonons_at_300_K_per_ns": {"0.5 THz": {"by_the_defects": 0.07, "by_their_mass_alone": 0.00016, "by_their_bonds_alone": 0.07, "in_the_pure_crystal": 0.64}, "1 THz": {"by_the_defects": 1.3, "by_their_mass_alone": 0.0029, "by_their_bonds_alone": 1.3, "in_the_pure_crystal": 2.8}, "1.5 THz": {"by_the_defects": 11, "by_their_mass_alone": 0.019, "by_their_bonds_alone": 11, "in_the_pure_crystal": 8.0}, "2 THz": {"by_the_defects": 98, "by_their_mass_alone": 0.15, "by_their_bonds_alone": 110, "in_the_pure_crystal": 18}, "3 THz": {"by_the_defects": 57, "by_their_mass_alone": 0.6, "by_their_bonds_alone": 60, "in_the_pure_crystal": 58}, "4 THz": {"by_the_defects": 14, "by_their_mass_alone": 0.39, "by_their_bonds_alone": 15, "in_the_pure_crystal": 53}}}, "lowest_resonance": "none up to 5 THz, below which over 90% of the pure crystal's heat is carried", "the_guest's_neighbours": [{"to": "4 Ge", "distance_Å": 2.29, "stretching_constant_eV_per_Å2": 6.6}], "Ge's_neighbours_in_the_pure_crystal": [{"to": "4 Ge", "distance_Å": 2.46, "stretching_constant_eV_per_Å2": 7.2}], "principal_stiffnesses_against_moving_that_atom_alone_eV_per_Å2": {"Cu": [9.3, 9.3, 9.3], "Ge in the pure crystal": [12.1, 12.1, 12.1]}}, "PBEsol": {"mean_conductivity_at_300_K_without_free_carriers_W_per_m_K": {"pure": 48.4, "1e17 per cm³": 48.4, "1e18 per cm³": 47.9, "1e19 per cm³": 44.0, "1e20 per cm³": 30.3, "1e21 per cm³": 13.0}, "defects_per_cm3_that_lower_it_by": {"a tenth": 1.1e+19, "half": 2.1e+20}, "with_1e20_defects_per_cm3": {"fall_at_300_K_percent": 37, "added_thermal_resistivity_at_300_K_m_K_per_kW": 12, "conductivity_at_300_K_with_part_of_the_scattering_W_per_m_K": {"the change of mass alone": 48.2, "the change of the bonds alone": 30.0}, "other_conductivities_W_per_m_K": {"at 200 K": {"pure": 77.1, "with_defects": 42.6}, "at 400 K": {"pure": 35.0, "with_defects": 23.7}, "at 600 K": {"pure": 21.8, "with_defects": 16.3}, "with boundaries that limit free paths to 20 nm, at 300 K": {"pure": 7.3, "with_defects": 5.74}, "with boundaries that limit free paths to 100 nm, at 300 K": {"pure": 16.0, "with_defects": 10.6}, "with boundaries that limit free paths to 1000 nm, at 300 K": {"pure": 30.3, "with_defects": 17.9}}, "below_which_half_of_the_heat_is_carried_by_relaxation_times_at_300_K": {"frequency_THz": {"pure": 1.4}, "free_path_nm": {"pure": 370}}, "mean_scattering_rates_of_phonons_at_300_K_per_ns": {"0.5 THz": {"by_the_defects": 0.11, "by_their_mass_alone": 0.00022, "by_their_bonds_alone": 0.11, "in_the_pure_crystal": 0.77}, "1 THz": {"by_the_defects": 2.2, "by_their_mass_alone": 0.0041, "by_their_bonds_alone": 2.3, "in_the_pure_crystal": 3.5}, "1.5 THz": {"by_the_defects": 31, "by_their_mass_alone": 0.036, "by_their_bonds_alone": 34, "in_the_pure_crystal": 12}, "2 THz": {"by_the_defects": 99, "by_their_mass_alone": 0.29, "by_their_bonds_alone": 100, "in_the_pure_crystal": 34}, "3 THz": {"by_the_defects": 58, "by_their_mass_alone": 0.62, "by_their_bonds_alone": 59, "in_the_pure_crystal": 80}, "4 THz": {"by_the_defects": 6.0, "by_their_mass_alone": 0.14, "by_their_bonds_alone": 6.8, "in_the_pure_crystal": 99}}}, "lowest_resonance": "none up to 4.3 THz, below which over 90% of the pure crystal's heat is carried", "the_guest's_neighbours": [{"to": "4 Ge", "distance_Å": 2.28, "stretching_constant_eV_per_Å2": 7.0}], "Ge's_neighbours_in_the_pure_crystal": [{"to": "4 Ge", "distance_Å": 2.47, "stretching_constant_eV_per_Å2": 6.6}], "principal_stiffnesses_against_moving_that_atom_alone_eV_per_Å2": {"Cu": [9.7, 9.7, 9.7], "Ge in the pure crystal": [10.9, 10.9, 10.9]}}}, "agreement": "At 300 K, 1e20 of these defects per cm³ lower the mean conductivity by 35% in r²SCAN, 39% in HSE06 and 37% in PBEsol. So the methods roughly agree on the added resistivity, whose largest value is 1.35 times the smallest. Beside that of the Ge that it replaces, the guest's mean stiffness is 17% lower in r²SCAN, 24% lower in HSE06 and 11% lower in PBEsol. In every method the change of the bonds alone scatters more than that of mass. None of them has a resonance in the range that was searched.", "structure": {"host": {"cell_in_Å": {"r²SCAN": {"a": 5.68}, "HSE06": {"a": 5.675}, "PBEsol": {"a": 5.701}}, "sites_in_r²SCAN": [["Ge", "8a", 0.125, 0.125, 0.125]], "origin_choice": 2, "starting_structure": "a measured one from the Crystallography Open Database"}, "the_guest's_place_in_r²SCAN_as_fractions_of_the_cell": [0.125, 0.125, 0.125], "nearby_atoms_in_r²SCAN_in_Å_from_the_guest_with_x_along_a_and_y_in_the_plane_of_a_and_b": [["Cu", 0.0, 0.0, 0.0], ["Ge", 1.32, -1.32, 1.32], ["Ge", 1.32, 1.32, -1.32], ["Ge", -1.32, -1.32, -1.32], ["Ge", -1.32, 1.32, 1.32], ["Ge", -0.05, 2.81, 2.81], ["Ge", -0.05, -2.81, -2.81], ["Ge", -2.81, -2.81, -0.05], ["Ge", -2.81, 0.05, 2.81], ["Ge", 2.81, 2.81, -0.05], ["Ge", 2.81, 0.05, -2.81], ["Ge", 0.05, 2.81, -2.81], ["Ge", -2.81, -0.05, -2.81], ["Ge", -2.81, 2.81, 0.05], ["Ge", 0.05, -2.81, 2.81], ["Ge", 2.81, -2.81, 0.05], ["Ge", 2.81, -0.05, 2.81]]}, "notes": {"on all the methods": ["These values are for this defect alone, spread at random, with no clusters or precipitates. The higher concentrations may be far more than the crystal can dissolve.", "A charged defect comes with free carriers or with other defects that balance its charge, and their own scattering is left out, as is any heat that carriers conduct. For a shallow dopant, the free carriers can scatter more than the dopant does.", "Spin–orbit coupling is left out.", "In r²SCAN, the added resistivity at 1e20 per cm³ changes by 2% without the finest mesh of wavevectors, by relaxation times, and by 10% if the second neighbours' own force constants come from the strain alone.", "In the small supercell, one k-point leaves a force of up to 0.12 eV/Å in r²SCAN on the structure that was relaxed with several. So the defect feels its periodic images strongly there, and the other methods' differences from r²SCAN are less sure.", "The pure crystal's band gap closes, or nearly so, at Γ in PBEsol. The supercells' k-points avoid Γ, and have a gap.", "The pure crystal's own force constants and scattering rates were calculated once beforehand, in 178 core-hours, which the runs below leave out.", "VASP prints its BRMIX warning once in a charged cell's first, rough run, since that starts from neutral atoms' density. That one is harmless."], "on r²SCAN": ["Its highest filled level lies only 0.35 eV below the lowest empty one of that spin. The force constants are sensitive to that gap, and phonons may also scatter by exciting the electrons, which is left out.", "Left free, it lost some of the symmetry of r²SCAN's structure in the small supercell, but gained only 6 meV by that. The single k-point lacks that symmetry too and is the likely cause, so it was relaxed again with the symmetry held, and that is the structure used."], "on PBEsol": ["Its highest filled level lies only 0.15 eV below the lowest empty one of that spin. The force constants are sensitive to that gap, and phonons may also scatter by exciting the electrons, which is left out."]}, "run_times": ["r²SCAN relaxation in VASP, 3 runs (64 to 216 atoms): 512 to 1,548 s each on 32 vCPUs (AMD EPYC, Intel Xeon).", "r²SCAN relaxation in VASP (64 atoms): 291 s on 16 vCPUs (Intel Xeon).", "r²SCAN force constants in VASP (64 atoms): 916 s on 16 vCPUs (AMD EPYC).", "the change in the force constants, and the supercell's stability, 4 runs: 1 to 2 s each on 4 vCPUs (AMD EPYC).", "r²SCAN force constants in VASP, 2 runs (216 atoms): 1,668 to 1,897 s each on 32 vCPUs (AMD EPYC, Intel Xeon).", "the T-matrix, and the Boltzmann equation in phono3py, 3 runs: 307 to 346 s each on 16 vCPUs (AMD EPYC, Intel Xeon).", "the scattering's phase shifts, for any resonances, 3 runs: 62 to 100 s each on 16 vCPUs (AMD EPYC).", "HSE06 relaxation in VASP (64 atoms): 519 s on 16 vCPUs (AMD EPYC).", "HSE06 force constants in VASP (64 atoms): 1,682 s on 16 vCPUs (AMD EPYC).", "PBEsol relaxation in VASP (64 atoms): 96 s on 16 vCPUs (AMD EPYC).", "PBEsol force constants in VASP (64 atoms): 282 s on 16 vCPUs (Intel Xeon)."]}